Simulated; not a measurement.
{"formula": "SmOF", "space_group": "Pnma", "property": "effective masses", "method": {"name": "r²SCAN without spin–orbit coupling or phonons, as the bare bands' conductivity masses, averaged over each edge's carriers at 300 K", "program": "Our DFT code and BoltzTraP2 26.3.1", "known_error": "We have no test with 4f electrons in the core, and in our tests against HSE06 with spin–orbit coupling, r²SCAN's mean masses were 8% off for the electrons of 12 semiconductors and 13% off for the holes of nine, which were mostly too light."}, "notes": ["A carrier's mass is the harmonic mean over directions.", "The distance to the next band is the least at one k-point, among the states within 0.1 eV of the edge.", "Real 4f levels, which are left out, can lie within the gap, and then take the place of a band edge.", "Coordinates of k are in the reciprocal axes of the conventional cell.", "The remaining notes are on the crystal's structure and ground state.", "Sm is calculated as trivalent, with its 4f electrons held in the core, so their moment and levels are left out. Its PAW file is pslibrary's, regenerated with an added f projector that was set by agreement with VASP.", "Sm's empty 4f level may really lie below the conduction band, and narrow the gap.", "The gap in r²SCAN is usually too narrow, unless a real 4f level lies inside it."], "values": {"electron_mass_mₑ": 1.4, "electron_masses_by_direction_mₑ": {"along a": 1.1, "along c": 1.5, "along b": 1.7}, "electron_density_of_states_mass_mₑ": 2.1, "effective_density_of_conduction_states_at_300_K_per_cm3": 7.8e+19, "conduction_bottom_at": "near k = (0, 0.24, 0)", "distance_to_the_next_conduction_band_eV": 0.1, "hole_mass_mₑ": 1.7, "hole_masses_by_direction_mₑ": {"along c": 1.3, "along b": 1.3, "along a": 3.3}, "hole_density_of_states_mass_mₑ": 2.7, "effective_density_of_valence_states_at_300_K_per_cm3": 1.1e+20, "valence_top_at": "near k = (0, 0.38, 0)", "distance_to_the_next_valence_band_eV": 0.07}, "structure": {"cell": {"a": 6.166, "b": 3.758, "c": 6.846}, "sites": [["Sm", "4c", 0.2232, 0.25, 0.0999], ["O", "4c", 0.35, 0.25, 0.419], ["F", "4c", 0.4783, 0.25, 0.8376]], "relaxed_in": "r²SCAN", "starting_structure": "a calculated one from the Open Quantum Materials Database"}, "ground_state": {"method": "r²SCAN", "program": "our DFT code", "energy_above_hull_meV_per_atom": 35, "magnetic_order_without_4f_moments": "none"}, "notes_on_the_results": {"notes": ["The remaining notes are on the crystal's structure and ground state.", "The crystal lies 35 meV per atom above another structure of this formula, one from the Materials Project in space group R-3m."]}, "run_times": {"this_property": ["Our DFT code, r²SCAN single point with band energies, 3 runs (12 atoms, 60 k-points): from 7 s (bands at 2 k-points) to 10 s (bands at 96 k-points) on 4 vCPUs (AMD EPYC), summing to 27 s.", "Our DFT code, r²SCAN single point with band energies, 4 runs (12 atoms, 60 k-points): from 8 s (bands at 253 k-points) to 11 s (bands at 281 k-points) on 16 vCPUs (AMD EPYC), summing to 36 s.", "BoltzTraP2, band interpolation and Boltzmann transport (12 atoms, 7 bands, 663 irreducible k-points): 28 s on 4 vCPUs (Intel Xeon).", "Together these used 13 vCPU-minutes."]}}